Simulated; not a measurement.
{"formula": "Na2AgPSe4", "space_group": "I-4", "property": "relaxed structure and formation energy", "method": {"name": "r²SCAN+rVV10", "program": "dft"}, "notes": ["A learned potential took the relaxation's first steps, and DFT finished it. No distortion of lower symmetry was looked for, except any that an order of spins or orbitals brings, so the crystal may be unstable against one.", "The hull is built from a list of measured and predicted phases of these elements, in the same method. Most of those were relaxed by a learned potential and then loosely by DFT, which in a few left the potential's cell as it was.", "In our tests the cohesive energies of 22 transition metals missed by 0.4 eV per atom on average, and a compound carries its elements' errors in proportion.", "A label such as Na1 counts that element's sites, in the structure's order.", "The formation energy is relative to bcc Na, fcc Ag, black P (measured enthalpies usually start from red P or else from white P, which lies higher) and trigonal Se.", "Our list of phases has no other structure of this formula, so none was compared.", "r²SCAN+rVV10 puts Cu's and Ag's filled d levels too high, so such a compound's gap is typically 0.6 to 1.1 eV too narrow, and can close."], "values": {"formation_energy_eV_per_atom": -0.623, "energy_above_hull_meV_per_atom": 35, "cohesive_energy_eV_per_atom": 3.1, "band_gap_eV": 1.27, "gap_is_direct": true, "least_direct_gap_eV": 1.27, "density_g_per_cm3": 4.17, "volume_Å3_per_atom": 24.95, "magnetic_order": "none", "dimensions_of_bonding": 3, "is_polar": false, "nearest_neighbours_Å": {"P–Se": 2.22, "Ag–Se": 2.66, "Na–Se": 2.89}, "neighbours": {"Na1": "4 Se at 2.89 Å [NaSe₄, with angles of 93 and 156°]", "Na2": "8 Se (4 at 3.07 and 4 at 3.58 Å) [NaSe₈ triangular dodecahedron]", "Ag": "4 Se at 2.66 Å [AgSe₄, with angles of 93 and 154°]", "P": "4 Se at 2.22 Å", "Se": "1 P at 2.22 Å, 1 Ag at 2.66 Å and 3 Na (1 at 2.89, 1 at 3.07 and 1 at 3.58 Å)"}, "shortest_distances_of_other_pairs_Å": {"Na–Ag": 3.7, "Na–P": 3.7}, "lowest_mixture_of_other_formulas": [{"formula": "Na4P2Se6", "space_group": "C2/m", "share_of_atoms": 0.75, "formation_energy_eV_per_atom": -0.842, "structure_is_by_analogy": true}, {"formula": "AgSe2", "space_group": "Pa-3", "share_of_atoms": 0.125, "formation_energy_eV_per_atom": -0.088, "structure_is_by_analogy": true}, {"formula": "Ag2Se", "space_group": "P2_12_12_1", "share_of_atoms": 0.125, "formation_energy_eV_per_atom": -0.125, "structure_is_from": "the Materials Project"}], "energy_above_that_mixture_meV_per_atom": 35}, "structure": {"cell": {"a": 7.344, "c": 7.401}, "sites": [["Na", "2a", 0, 0, 0], ["Na", "2c", 0, 0.5, 0.25], ["Ag", "2b", 0, 0, 0.5], ["P", "2d", 0, 0.5, 0.75], ["Se", "8g", 0.1652, 0.3117, 0.5822]], "relaxed_in": "r²SCAN+rVV10", "before_relaxation": {"source": "a calculated one from the Alexandria database", "space_group": "I-4", "cell": {"a": 7.456, "c": 7.577}, "sites": [["Na", "2a", 0, 0, 0], ["Na", "2c", 0, 0.5, 0.25], ["Ag", "2b", 0, 0, 0.5], ["P", "2d", 0, 0.5, 0.75], ["Se", "8g", 0.1619, 0.3113, 0.583]]}}, "notes_on_the_results": {"notes": ["Through its 4 Se, Na1 shares edges with 4 Na, and corners with 4 Ag and 4 P. Through its 8 Se, Na2 shares edges with 4 Na, 4 Ag and 2 P, and corners with 8 Na and 4 P. Through its 4 Se, Ag shares edges with 4 Na, and corners with 4 Na and 4 P. Through its 4 Se, P shares edges with 2 Na, and corners with 8 Na and 4 Ag.", "No moments survive from a start with parallel spins.", "The band gap is direct, at the zone-boundary point k = (0, 0, 1). Here k is in the reciprocal axes of the conventional cell."], "on_the_method": {"known_error": "On compounds with a large volume per atom in our tests, it missed measured formation enthalpies by 0.06 eV per atom and volumes by 1.7% on average. Its competing phases and elements may have used any of our builds. Put on one zero, their energies agreed within 0.13 meV per atom in nine of ten, but about one magnetic run in fifty ended in another state."}}, "run_times": {"relaxation_and_ground_state": ["The learned potential PET-MAD, first guess at the structure, which DFT may not use (8 atoms): 12 s on 4 vCPUs (Intel Xeon).", "r²SCAN+rVV10 single point, 2 runs (8 atoms): 6 s (45 k-points, spin-polarised) and 7 s (192 k-points) on 4 vCPUs (AMD EPYC).", "r²SCAN+rVV10 relaxation (8 atoms, 45 k-points, 6 steps): 16 s on 4 vCPUs (Intel Xeon).", "r²SCAN+rVV10 single point with band energies, 2 runs (8 atoms, 45 k-points): 4 s (bands at 3 k-points) and 14 s (bands at 42 k-points) on 4 vCPUs (AMD EPYC).", "Together these used 3.9 vCPU-minutes."]}}